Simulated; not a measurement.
{"formula": "C3H3N7O3", "space_group": "P-1", "property": "Bader charges", "method": {"name": "r²SCAN+rVV10, with Bader's analysis of the density", "program": "our DFT code", "known_error": "In our tests on over 100 crystals, our DFT code's and VASP's mean charges of an element differed by 0.01 e in the median, and by about 0.3 e at most, in perchlorates, where our DFT code's match a calculation with all the electrons."}, "notes": ["Sites are numbered by element in the order of the structure's list, and are given only where an element's atoms differ by 0.05 e or more.", "A Bader charge is not an oxidation state: in a salt it's usually smaller, and in an alloy it also counts how the atoms share the space.", "Our own script averages the atoms' charges, and gives any maximum of the density on a bond between two like atoms of a non-metal or metalloid to those atoms.", "The remaining notes are on the crystal's structure and ground state.", "In a crystal of molecules, the gap in r²SCAN+rVV10 was typically 35 to 45% narrower than by G₀W₀ in our tests."], "values": {"mean_charges_e": {"C": 1.05, "H": 0.25, "O": -0.51, "N": -0.34}, "charges_of_unlike_sites_e": {"C1": 1.63, "C2": 1.09, "C3": 0.42, "H1": 0.1, "H2": 0.54, "H3": 0.12, "O1": -0.45, "O2": -0.45, "O3": -0.64, "N1": -0.14, "N2": -0.47, "N3": -0.72, "N4": -1.25, "N5": -0.87, "N6": 0.18, "N7": 0.91}, "mean_basin_volumes_Å3": {"C": 6.5, "H": 4.6, "O": 14.8, "N": 12.6}}, "structure": {"cell": {"a": 5.087, "b": 7.568, "c": 9.216, "alpha": 99.1, "beta": 96.38, "gamma": 105.51}, "sites": [["C", "2i", 0.0511, 0.2578, 0.1832], ["C", "2i", 0.1244, 0.8, 0.0422], ["C", "2i", 0.3284, 0.8491, 0.1806], ["H", "2i", 0.2448, 0.9057, 0.2756], ["H", "2i", 0.4559, 0.2631, 0.1289], ["H", "2i", 0.4798, 0.0526, 0.8325], ["O", "2i", 0.2493, 0.1342, 0.6337], ["O", "2i", 0.311, 0.4339, 0.6873], ["O", "2i", 0.3856, 0.6771, 0.204], ["N", "2i", 0.0894, 0.7225, 0.5972], ["N", "2i", 0.1103, 0.2875, 0.3361], ["N", "2i", 0.1377, 0.2099, 0.9546], ["N", "2i", 0.1898, 0.7706, 0.9027], ["N", "2i", 0.2481, 0.2472, 0.1001], ["N", "2i", 0.2478, 0.7276, 0.5207], ["N", "2i", 0.3699, 0.2919, 0.697]], "relaxed_in": "r²SCAN+rVV10", "starting_structure": "a measured one from the Crystallography Open Database"}, "ground_state": {"method": "r²SCAN+rVV10", "program": "our DFT code", "energy_above_hull_meV_per_atom": 579, "magnetic_order": "none"}, "run_times": {"this_property": ["Our DFT code, r²SCAN+rVV10 single point with Bader charges (32 atoms, 128 k-points): 31 s on 16 vCPUs (Intel Xeon)."]}}